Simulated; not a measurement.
{"formula": "Eu2B5O9Cl", "space_group": "Pnn2", "property": "relaxed structure and formation energy", "method": {"name": "r²SCAN", "program": "dft", "known_error": "On oxides and halides in our tests, it missed measured formation enthalpies by 0.07 eV per atom and volumes by 1% on average. Its competing phases and elements may have used any of our builds. Put on one zero, their energies agreed within 0.13 meV per atom in nine of ten, but about one magnetic run in fifty ended in another state."}, "notes": ["The hull is built from a list of measured and predicted phases of these elements, in the same method. Most of those were relaxed by a learned potential and then loosely by DFT, which in a few left the potential's cell as it was.", "A label such as Eu1 counts that element's sites, in the structure's order.", "Our list of phases has no other structure of this formula, so none was compared.", "r²SCAN can make the volume of a compound of divalent Eu 5% too small.", "r²SCAN can choose the wrong magnetic order, or give one to a crystal that really has none."], "values": {"formation_energy_eV_per_atom": -2.832, "energy_above_hull_meV_per_atom": 0, "cohesive_energy_eV_per_atom": 6.49, "band_gap_eV": 1.11, "gap_is_direct": true, "least_direct_gap_eV": 1.11, "density_g_per_cm3": 4.27, "volume_Å3_per_atom": 12.29, "magnetic_order": "ferromagnetic", "kind_of_order_is_decided_in_this_method": true, "net_moment_μB_per_formula_unit": 14.0, "dimensions_of_bonding": 3, "is_polar": true, "nearest_neighbours_Å": {"B–O": 1.35, "Eu–O": 2.51, "Eu–Cl": 2.95}, "neighbours": {"Eu1 and Eu2": "7 O at 2.51 to 3.01 Å and 2 Cl at 2.95 to 3.07 Å", "B1 and B5": "3 O at 1.35 to 1.38 Å", "B2, B3 and B4": "4 O at 1.44 to 1.51 Å", "O1, O2, O5 and O7": "2 B at 1.35 to 1.50 Å (117 to 134° apart) and 1 Eu at 2.51 to 2.70 Å", "O3, O4, O6 and O8": "2 B at 1.37 to 1.51 Å (116 to 127° apart) and 2 Eu at 2.53 to 2.91 Å", "O9": "2 B at 1.38 and 1.48 Å (121° apart) and 2 Eu at 2.59 and 3.01 Å", "Cl1": "4 Eu (2 at 2.95 and 2 at 2.96 Å)", "Cl2": "4 Eu (2 at 3.01 and 2 at 3.07 Å)"}, "shortest_distances_of_other_pairs_Å": {"Eu–B": 3.1}, "lowest_mixture_of_other_formulas": [{"formula": "EuB4O7", "space_group": "Pmn2_1", "share_of_atoms": 0.84, "formation_energy_eV_per_atom": -2.792, "structure_is_from": "the Materials Project"}, {"formula": "EuCl2", "space_group": "P4/n", "share_of_atoms": 0.083, "formation_energy_eV_per_atom": -2.755, "structure_is_by_analogy": true}, {"formula": "Eu6(BO3)4Cl", "space_group": "P6_3mc", "share_of_atoms": 0.076, "formation_energy_eV_per_atom": -3.09, "structure_is_from": "OQMD"}, {"formula": "EuB6", "space_group": "Pm-3m", "share_of_atoms": 0.001, "formation_energy_eV_per_atom": -0.55, "structure_is_from": "the Materials Project"}], "energy_above_that_mixture_meV_per_atom": -23}, "measured": ["Measured at an unlisted temperature: a = 11.301 Å, b = 11.364 Å and c = 6.504 Å (Machida et al., Bulletin of the Chemical Society of Japan, 1981; COD 1511531). The relaxed volume is the same. In the measured cell, the relaxed fractional coordinates put every atom within 0.10 Å of its measured place.", "Measured: density 4.3 g/cm³ (single crystal, measured density).", "Measured: volume 12.28 Å³/atom (diffraction)."], "structure": {"cell": {"a": 11.285, "b": 11.379, "c": 6.507}, "sites": [["Eu", "4c", 0.0496, 0.2475, 0], ["Eu", "4c", 0.2406, 0.4729, 0.3389], ["B", "4c", 0.001, 0.7464, 0.4689], ["B", "4c", 0.1744, 0.7265, 0.696], ["B", "4c", 0.1999, 0.8134, 0.344], ["B", "4c", 0.2204, 0.2074, 0.5274], ["B", "4c", 0.2328, 0.037, 0.3032], ["O", "4c", 0.0462, 0.7134, 0.6536], ["O", "4c", 0.0715, 0.79, 0.3163], ["O", "4c", 0.1167, 0.2686, 0.4264], ["O", "4c", 0.179, 0.7548, 0.9139], ["O", "4c", 0.2088, 0.0777, 0.495], ["O", "4c", 0.228, 0.2209, 0.7477], ["O", "4c", 0.2297, 0.9236, 0.2415], ["O", "4c", 0.2275, 0.8178, 0.5651], ["O", "4c", 0.2363, 0.6149, 0.649], ["Cl", "2a", 0, 0, 0.8934], ["Cl", "2b", 0, 0.5, 0.1437]], "relaxed_in": "r²SCAN", "before_relaxation": {"source": "a measured one from the Crystallography Open Database", "space_group": "Pnn2", "cell": {"a": 11.301, "b": 11.364, "c": 6.504}, "sites": [["Eu", "4c", 0.0475, 0.2477, 0], ["Eu", "4c", 0.2403, 0.4745, 0.3376], ["B", "4c", 0.003, 0.749, 0.465], ["B", "4c", 0.175, 0.726, 0.691], ["B", "4c", 0.201, 0.813, 0.338], ["B", "4c", 0.217, 0.208, 0.521], ["B", "4c", 0.231, 0.043, 0.288], ["O", "4c", 0.049, 0.714, 0.647], ["O", "4c", 0.073, 0.789, 0.309], ["O", "4c", 0.114, 0.268, 0.424], ["O", "4c", 0.182, 0.756, 0.906], ["O", "4c", 0.207, 0.079, 0.49], ["O", "4c", 0.225, 0.221, 0.745], ["O", "4c", 0.23, 0.923, 0.237], ["O", "4c", 0.231, 0.818, 0.561], ["O", "4c", 0.238, 0.616, 0.644], ["Cl", "2a", 0, 0, 0.887], ["Cl", "2b", 0, 0.5, 0.138]]}}, "notes_on_the_results": {"notes": ["DFT reaches this structure both by itself and after a learned potential has taken the relaxation's first steps. No distortion of lower symmetry was looked for, except any that an order of spins or orbitals brings, so the crystal may be unstable against one.", "Through its 7 O and 2 Cl, each Eu shares faces with 2 Eu, edges with 1 Eu and 4 B, and corners with 3 Eu and 6 B. Through its 3 to 4 O, each B shares edges with 1 to 3 Eu, and corners with 1 to 4 Eu and 3 to 4 B (B–O–B 116 to 134°).", "The formation energy is relative to distorted bcc Eu (antiferromagnetic in r²SCAN), α-rhombohedral B, O₂ molecules and Cl₂ molecules.", "The relaxed crystal is itself among the listed phases, one from the Materials Project, and the Materials Project or the COD lists a sample in its space group.", "The band gap is direct, at Γ. Both edges of the gap belong to the majority spin. The valence bands are as high at the zone-boundary point k = (0, 0.5, 0.5), to within 0.01 eV. r²SCAN puts europium's filled 4f states too high, so the real gap may be much wider than r²SCAN's. Here k is in the reciprocal axes of the conventional cell."]}, "run_times": {"relaxation_and_ground_state": ["The learned potential PET-OMat, first guess at the structure, which DFT may not use (68 atoms): 24 s on 4 vCPUs (Intel Xeon).", "r²SCAN single point, 58 runs (spin-polarised): from 21 s (68 atoms, 12 k-points, light settings) to 2.6 min (68 atoms, 54 k-points) on 16 vCPUs (AMD EPYC), summing to 36 min.", "r²SCAN relaxation, 2 runs (68 atoms, spin-polarised): 56 s (12 k-points, 5 steps) and 1.7 min (24 k-points, 7 steps) on 16 vCPUs (AMD EPYC).", "r²SCAN single point with band energies, 2 runs (68 atoms, 54 k-points, spin-polarised): 2.3 min (bands at 16 k-points) and 3.0 min (bands at 48 k-points) on 16 vCPUs (AMD EPYC).", "Together these used 12 vCPU-hours."]}}